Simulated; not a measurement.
{"formula": "ErMnO3", "space_group": "Pnma", "property": "electronic permittivity and Born charges", "method": {"name": "HSE06 perturbation theory, with the ions held, on the structure from r²SCAN+U (U = 1.7 eV on Mn), in its magnetic order", "program": "our DFT code", "known_error": "In our tests of HSE06 on 15 magnetic insulators, beside four in which it gave no value or didn't finish, the electronic permittivity was typically 6% from the measured one, and no crystal's mean error was much over 10%, except in two compounds of Eu, whose values were 20 and 51% too high, but no tested crystal had 4f in the core."}, "notes": ["The indices and the reflectance, at normal incidence, hold well below the gap and above the vibrations, and the polarisability is by Clausius and Mossotti's relation. A single permittivity is a mean over directions, and the single index and the reflectance follow from the mean electronic permittivity. The principal indices are listed lowest first, and the birefringence is their spread.", "Tensors have x along a and y in the plane of a and b, and a Born tensor is that of the atom at its site's listed position, with a row for each direction of the field. An element's sites are numbered in the structure's order.", "The structure's stability wasn't tested in HSE06.", "The remaining notes are on the crystal's structure and ground state.", "A real form can lie above another if it is made at high pressure or temperature. DFT can also misrank two forms, as r²SCAN puts rutile above anatase, and hcp Co above bcc.", "Er is calculated as trivalent, with its 4f electrons held in the core, so their moment and levels are left out. Its PAW file is pslibrary's, regenerated with an added f projector that was set by agreement with VASP.", "In our tests on oxides, the gap in r²SCAN with a U missed measured ones by 0.5 eV on average, and was about as often too wide as too narrow.", "r²SCAN+U can choose the wrong magnetic order, or give one to a crystal that really has none."], "caution": "Some of these results are doubtful; see the notes after them.", "structure": {"cell": {"a": 5.8, "b": 7.338, "c": 5.226}, "sites": [["Er", "4c", 0.0853, 0.25, 0.4809], ["Mn", "4a", 0, 0, 0], ["O", "4c", 0.4568, 0.25, 0.6209], ["O", "8d", 0.1719, 0.5568, 0.699]], "relaxed_in": "r²SCAN+U (U = 1.7 eV on Mn)", "starting_structure": "a calculated one from the Materials Project"}, "values": {"electronic_permittivity": 4.9, "refractive_index": 2.21, "principal_refractive_indices": [2.183, 2.192, 2.267], "birefringence": 0.084, "reflectance_below_the_gap": 0.143, "electronic_polarisability_Å3_per_formula_unit": 7.5, "electronic_permittivity_tensor": [[4.76, 0, 0], [0, 4.81, 0], [0, 0, 5.14]], "born_charges_e": [{"site": "Er", "mean": 3.78, "tensor": [[3.71, 0, -0.14], [0, 3.63, 0], [0.6, 0, 3.99]]}, {"site": "Mn", "mean": 3.37, "tensor": [[3.11, -0.28, -0.28], [-0.37, 3.47, -0.29], [0, 0.28, 3.53]]}, {"site": "O1", "mean": -2.34, "tensor": [[-1.85, 0, -0.18], [0, -3.12, 0], [-0.16, 0, -2.04]]}, {"site": "O2", "mean": -2.4, "tensor": [[-2.49, 0.06, 0.55], [0.07, -1.99, 0.07], [0.29, 0.12, -2.74]]}]}, "ground_state": {"method": "r²SCAN+U", "program": "our DFT code", "energy_above_hull_meV_per_atom": 21, "magnetic_order_without_4f_moments": "ferromagnetic"}, "notes_on_the_results": {"notes": ["Where the gap without exact exchange is narrow or closed, as it is here, HSE06's electronic permittivity can be far off.", "The remaining notes are on the crystal's structure and ground state.", "The crystal lies 21 meV per atom above another structure of this formula, a measured one (COD 2200261) in space group P6_3cm.", "The gap depends on the magnetic order: on the k-points of the final runs in r²SCAN+U, an order with opposed spins at +3.9 meV per Mn has a gap about 0.8 eV wider than the given order's."]}, "run_times": {"this_property": ["Our DFT code, HSE06 single point (20 atoms, 36 k-points, spin-polarised): 3.7 min on 16 vCPUs (AMD EPYC).", "Our DFT code, HSE06 DFPT permittivity and Born charges with their ground state (20 atoms, 36 k-points, 144-point k-mesh for the field's response in a reduced basis, 12-point k-mesh for the exact exchange in that response, spin-polarised): 85 min on 32 vCPUs (AMD EPYC).", "Together these used 46 vCPU-hours."]}}